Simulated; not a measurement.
{"formula": "Na3PSe3S", "space_group": "R3c", "property": "electric field gradients and quadrupole couplings", "method": {"name": "r²SCAN", "program": "dft", "known_error": "In our tests on 74 crystals, 83 quadrupole couplings of various elements lay typically 10% from the measured ones, and within 25% four times in five, though small ones can be far off."}, "notes": ["The gradients are for atoms at rest. Vzz is the tensor's principal value of largest size. A coupling is the size of eQVzz/h, for the isotope's tabulated quadrupole moment Q (Stone, IAEA, INDC(NDS)-0833, 2021).", "The remaining notes are on the crystal's structure and ground state.", "The gap in r²SCAN is typically 20 to 30% too narrow, by our tests."], "structure": {"cell": {"a": 10.445, "c": 12.086}, "sites": [["Na", "18b", 0.0231, 0.4804, 0], ["P", "6a", 0, 0, 0.0174], ["Se", "18b", 0.102, 0.2319, 0.0784], ["S", "6a", 0, 0, 0.349]], "relaxed_in": "r²SCAN", "starting_structure": "a guess, made by putting other elements into another crystal's structure, and relaxing or resizing it with learned potentials"}, "values": {"sites": {"Na": {"Vzz_1e21_V_per_m2": -0.85, "asymmetry": 0.27, "Vzz_axis": "at 22° to its shortest bond (to S)", "isotope": "23Na", "quadrupole_coupling_size_MHz": 2.14, "highest_NQR_line_MHz": 1.08}, "P": {"Vzz_1e21_V_per_m2": -0.98, "asymmetry": 0.0}, "Se": {"Vzz_1e21_V_per_m2": 48.0, "asymmetry": 0.05}, "S": {"Vzz_1e21_V_per_m2": 20.1, "asymmetry": 0.0, "isotope": "33S", "quadrupole_coupling_size_MHz": 33.7, "highest_NQR_line_MHz": 16.8}}}, "ground_state": {"method": "r²SCAN", "program": "dft", "energy_above_hull_meV_per_atom": 0, "magnetic_order": "none"}, "run_times": {"this_property": ["r²SCAN single point with electric field gradients (16 atoms, 108 k-points): 31 s on 4 vCPUs (Intel Xeon)."]}}